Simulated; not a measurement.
{"formula": "Hf2ZnIn", "space_group": "P4/mmm", "property": "optical response and colour of a metal", "method": {"name": "r²SCAN", "program": "dft", "known_error": "In our tests on 21 metals, its reflectance near 633 nm missed the measured one by 4 percentage points in the median, but by 19 to 28 in copper, TiN and AuAl₂, and in an earlier test by 38 in VN."}, "notes": ["The spectrum is that of independent particles, without local fields or spin–orbit coupling. The free electrons' damping isn't calculated, but taken as 0.1 eV. The transitions between bands are smeared by 0.1 eV, and their lifetimes, which would smooth peaks and dips, are left out.", "A reflectance is a flat surface's at normal incidence, and the colour is that of its mirror reflection in daylight. They and ε are means over polarisations. The film is free-standing and has that mean ε, and the sunlight is AM1.5G. The sphere is far smaller than the wavelength, and a value for a range is a mean over photon energy.", "The lowest plasmon is taken as the first energy at which ε₁ rises through zero with an ε₂ under 2, or under 5 if that zero is sharp. The strongest peak of energy loss can lie far higher. Over 8 eV ε₁ often grazes zero, so the plasmon can be many eV wide, and another zero could have counted. Its energy hasn't been tested against measurement."], "structure": {"cell": {"a": 4.319, "c": 4.203}, "sites": [["Hf", "2e", 0, 0.5, 0.5], ["Zn", "1a", 0, 0, 0], ["In", "1c", 0.5, 0.5, 0]], "relaxed_in": "r²SCAN", "starting_structure": "a calculated one from the Alexandria database"}, "values": {"unscreened_plasma_energy_of_free_electrons_eV": 4.55, "least_unscreened_plasma_energy_over_polarisations_eV": 3.38, "polarisation_of_plasmon_and_onset": "across c", "lowest_plasmon_eV": 14.1, "interband_onset_eV": null, "reflectance_percent": {"450 nm": 44, "550 nm": 46, "633 nm": 50, "650 nm": 50}, "permittivity_at_633_nm": {"ε1": 0.16, "ε2": 16}, "interband_ε2": {"0.5 eV": 67, "0.75 eV": 40, "1 eV": 21, "1.25 eV": 19, "1.5 eV": 16, "2 eV": 16, "3 eV": 13, "5 eV": 9.3}, "colour_CIELAB": {"L*": 74, "a*": 3, "b*": 3, "C*": 4}, "sunlight_absorbed_by_an_opaque_piece_percent": 44, "daylight_through_a_10_nm_film_percent": 31, "width_of_hyperbolic_range_eV": 0.0, "absorption_of_a_small_sphere_in_water_um2_per_um3": {"400 to 700 nm": 17, "700 to 1350 nm": 7.0}, "mean_interband_ε2_from_800_to_2500_nm": 29}, "ground_state": {"method": "r²SCAN", "program": "dft", "energy_above_hull_meV_per_atom": 63, "magnetic_order": "none"}, "notes_on_the_results": {"notes": ["The free electrons' plasma energy is 4.55 eV (5.0 across c and 3.4 along c). The plasmon is given for light polarised across c, where the crystal conducts best. That polarisation's ε₁ first rises through zero at 2.04 eV, but with an ε₂ of 14 that is too damped to count as a plasmon. The lowest zero that is sharp, or has little loss, is the plasmon at 14.10 eV.", "For light polarised across c, the ε₂ of the transitions between bands is already over 1 at 0.3 eV, the lowest energy that is looked at, so no onset is given. A clear window, in which it stays under 1 just above the plasmon, is looked for only where the plasmon lies under 5 eV.", "At 633 nm, by axis, ε is −0.43 + 14i across c and 1.3 + 20i along c. Depending on the polarisation, it reflects 49% across c and 53% along c, a contrast of 4 points.", "The absorption of a small sphere of it in water has no strong, clear peak between 0.5 and 5 eV, but rises to 52 μm² per μm³ by 5 eV. The sphere's plasmon needs ε₁ near −3.5 and a small ε₂.", "From 3.80 eV to 5.46 eV, ε₁ is negative for one polarisation and positive for another, and that is the widest of several such stretches. But to count as hyperbolic it has to be larger in size than ε₂ in both, and no such range is 0.05 eV wide. Within that stretch it comes nearest at 5.28 eV, where ε is −1.7 + 10i across c and 1.0 + 7.9i along c."]}, "run_times": {"this_property": ["r²SCAN single point with independent-particle optics (4 atoms, 686 k-points, 74 bands, k·p interpolation between the k-points): 62 s on 4 vCPUs (Intel Xeon)."]}}